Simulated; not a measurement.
{"formula": "Ca3TaN3", "space_group": "Cmcm", "property": "spin–orbit splittings at the band edges", "method": {"name": "r²SCAN with spin–orbit coupling", "program": "dft", "known_error": "In our tests on 11 semiconductors with no atom heavier than tellurium, r²SCAN's split-off energies were typically 5% under the measured ones (in Carrier and Wei, arXiv:cond-mat/0403409), while its gaps are usually too narrow, and its spin splittings have had only one test against measurement (Sakano et al., arXiv:1205.3005)."}, "notes": ["The bands, and so the gap, were made self-consistent with spin–orbit coupling, with no atom moved.", "The crystal has an inversion, which with time reversal keeps every level twofold, so no band's spins are split.", "Coordinates of k are in the reciprocal axes of the conventional cell."], "values": {"r²SCAN_gap_without_the_coupling_eV": 0.97, "r²SCAN_gap_with_the_coupling_eV": 0.96, "valence_top_at": "near k = (0, 0, 0.48)", "conduction_bottom_at": "near k = (0, 0, 0.48)", "valence_spin_splitting_meV": 0, "valence_spin_splitting_coefficient_α_eV_Å": 0, "conduction_spin_splitting_meV": 0, "conduction_spin_splitting_coefficient_α_eV_Å": 0}, "structure": {"cell": {"a": 8.738, "b": 10.627, "c": 5.146}, "sites": [["Ca", "4c", 0, 0.107, 0.25], ["Ca", "8g", 0.2194, 0.3889, 0.25], ["Ta", "4c", 0, 0.6918, 0.25], ["N", "4c", 0, 0.874, 0.25], ["N", "8g", 0.2032, 0.6174, 0.25]], "relaxed_in": "r²SCAN", "starting_structure": "a calculated one, made by putting other elements into a structure from the Materials Project or the Crystallography Open Database and relaxing it with the learned potential PET-OMat"}, "ground_state": {"method": "r²SCAN", "program": "dft", "energy_above_hull_meV_per_atom": 17, "magnetic_order": "none"}, "notes_on_the_results": {"notes": ["Without the coupling, neither edge is a threefold level that lies clear of the other bands, so no split-off energy is given.", "The remaining notes are on the crystal's structure and ground state.", "At its size, the gap in r²SCAN is typically 20 to 40% too narrow, by our tests, and can be under half the real one."]}, "run_times": {"this_property": ["r²SCAN+SOC single point with band energies (14 atoms, 48 k-points, with a search for the band edges over many further k-points): 12 s on 16 vCPUs (AMD EPYC)."]}}